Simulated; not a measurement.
{"formula": "CsLu2CuS4", "space_group": "Cmcm", "property": "refractive index and optical absorption", "method": {"name": "r²SCAN by independent particles, moved to HSE06's gap, without excitons, local fields, phonons or spin–orbit coupling", "program": "dft", "known_error": "In our tests on 54 crystals with direct gaps over 1.2 eV, it missed the refractive index measured below the gap by 3% on average, while Abbe numbers were about a quarter too high, and absorption near the edge was often only half the measured."}, "notes": ["The onsets share the error of HSE06's gap. In our tests on 80 compounds of Cu or Ag, HSE06 missed the measured gap by 0.35 eV on average, and was usually too narrow.", "Coordinates of k are in the reciprocal axes of the conventional cell.", "The remaining notes are on the crystal's structure and ground state.", "r²SCAN puts Cu's and Ag's filled d levels too high, so such a compound's gap is typically 0.6 to 1.1 eV too narrow, and can close."], "structure": {"cell": {"a": 3.935, "b": 13.833, "c": 13.676}, "sites": [["Cs", "4c", 0, 0.1063, 0.25], ["Lu", "8f", 0, 0.3661, 0.0616], ["Cu", "4c", 0, 0.8299, 0.25], ["S", "4a", 0, 0, 0], ["S", "4c", 0, 0.4164, 0.25], ["S", "8f", 0, 0.2553, 0.6033]], "relaxed_in": "r²SCAN", "starting_structure": "a calculated one from the Open Quantum Materials Database"}, "values": {"refractive_index_at_long_wavelengths": 2.39, "electronic_permittivity": 5.71, "refractive_index_at_589_nm": 2.54, "refractive_index_at_589_nm_by_polarisation": {"along a": 2.56, "along b": 2.45, "along c": 2.59}, "birefringence_at_long_wavelengths": 0.108, "birefringence_at_589_nm": 0.141, "abbe_number": null, "onset_of_direct_absorption_at_1_per_μm_eV": 2.47, "onset_above_band_gap_eV": 0.34, "onset_of_direct_absorption_at_10_per_μm_eV": 3.75, "direct_absorption_at_589_nm_per_μm": 0, "efficiency_of_an_ideal_solar_cell_0.5_μm_thick_by_direct_absorption_percent": 9.7}, "ground_state": {"method": "r²SCAN", "program": "dft", "energy_above_hull_meV_per_atom": 26, "magnetic_order": "none"}, "notes_on_the_results": {"notes": ["Every transition is moved up by 0.76 eV, which makes the least direct gap 2.17 eV, as in HSE06. The band gap in HSE06 is 2.13 eV, and without phonons nothing is absorbed between the two.", "The transition across r²SCAN's least direct gap, at the zone-boundary point k = (0, 1, 0), is forbidden or nearly so: its Kane energy 2|p|²/m is under 0.01 eV. The first transition at that point whose mean Kane energy is 1 eV or more lies 2.06 eV higher.", "Some polarisation reaches 1 per μm at 2.33 eV, and at 3.53 eV all of them do, a spread of 1.20 eV. By axis, it is first reached at 2.40 eV along a, 2.33 eV along b and 3.53 eV along c. In between, the strongest absorption falls back to 1.0 per μm, at 3.30 eV.", "Up to 9 eV, the mean ε₂, smoothed by 0.1 eV, has peaks of 6.4 at 4.3 eV and 6.3 at 5.3 eV.", "The mean index rises by 0.1006 from 656 to 486 nm, for an Abbe number of 15.3, which doesn't count, since the crystal absorbs at or near those wavelengths.", "Sunlight (AM1.5G) offers 11.9 mA/cm² above the band gap of 2.13 eV, of which a film 500 nm thick on a mirror, with no reflection at its front, absorbs 5.9. With only the radiative loss of a perfect absorber with that gap, a film's efficiency would be 9.7%."]}, "run_times": {"this_property": ["HSE06 single point with band energies (16 atoms, 40 k-points, bands at 3 k-points): 75 s on 16 vCPUs (Intel Xeon).", "r²SCAN single point with independent-particle optics (16 atoms, 48 k-points, 24-point k-mesh for the optics, 191 bands, k·p interpolation between the k-points): 3.6 min on 4 vCPUs (Intel Xeon).", "r²SCAN single point with independent-particle optics (16 atoms, 48 k-points, 1 k-point for the optics, 44 empty bands): 59 s on 4 vCPUs (Intel Xeon).", "Together these used 38 vCPU-minutes."]}}